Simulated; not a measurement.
{"formula": "ThSe3", "space_group": "P2_1/m", "property": "Seebeck coefficient against doping and temperature", "of": {"carriers": "electrons"}, "method": {"name": "Boltzmann equation at a constant relaxation time, on HSE06's bands with spin–orbit coupling, as our own script fitted them to its levels and r²SCAN's", "program": "The DFT code and BoltzTraP2 26.3.1", "known_error": "In our only tests with gaps over 1 eV in r²SCAN, on three oxides and TiCoSb, whose gaps reach 2.2 eV, it fell short of all 14 measured coefficients, typically by a third. Our checks add no k-points between the lines that a note describes, so a value can occasionally be off by several times what they show, above all where many bands cross near an edge, as in a supercell."}, "notes": ["Each mass is that of one parabolic band with as many electrons and the same conductivity or Seebeck coefficient.", "While one sign of carrier conducts, the coefficient depends on how the relaxation time changes with energy, and not on its length. The second set of values has scattering in proportion to the density of states, which in doped crystals missed measurements by more, nearly always falling short, and sometimes had the wrong sign.", "The highest power factor is sought among the dopings of 10¹⁷ to 10²¹ per cm³ that give the coefficient the carriers' own sign, and leave the Fermi level within 0.5 eV of the gap.", "Doping only moves the Fermi level in the static crystal's bands, which is crude at 10²¹ per cm³. Phonon drag and polarons are left out, and whether the crystal can be so doped or so heated isn't calculated.", "The remaining notes are on the crystal's structure and ground state.", "The gap in r²SCAN+rVV10 is typically 20 to 30% too narrow, by our tests."], "caution": "Some of these results are doubtful; see the notes after them.", "structure": {"cell": {"a": 5.746, "b": 4.239, "c": 9.624, "beta": 97.33}, "sites": [["Th", "2e", 0.2161, 0.25, 0.3412], ["Se", "2e", 0.0355, 0.25, 0.8334], ["Se", "2e", 0.6255, 0.25, 0.8437], ["Se", "2e", 0.736, 0.25, 0.4388]], "relaxed_in": "r²SCAN+rVV10", "starting_structure": "a calculated one from the Materials Project"}, "values": {"net_doping_per_cm3": [1e+18, 1e+19, 1e+20, 1e+21], "seebeck_coefficient_microvolt_per_K": {"300 K": [-536, -341, -167, -43], "600 K": [-635, -437, -245, -90], "900 K": [-689, -491, -295, -123]}, "seebeck_coefficient_with_scattering_by_density_of_states_microvolt_per_K": {"300 K": [-460, -266, -111, -19], "600 K": [-579, -382, -200, -54], "900 K": [-641, -443, -252, -90]}, "seebeck_coefficient_by_axis_microvolt_per_K": {"best conducting": {"300 K": [-541, -346, -170, -44], "600 K": [-638, -440, -248, -91], "900 K": [-691, -493, -297, -124]}, "second": {"300 K": [-461, -263, -72, -17], "600 K": [-619, -421, -229, null], "900 K": [-661, -463, -266, null]}, "third": {"300 K": [-520, -326, -160, null], "600 K": [-524, -325, null, null], "900 K": [null, null, null, null]}}, "conductivity_over_relaxation_time_1e18_per_ohm_m_s": {"300 K": [0.064, 0.64, 6.2, 55], "600 K": [0.06, 0.6, 5.9, 55], "900 K": [0.058, 0.58, 5.7, 55]}, "conductivity_over_relaxation_time_by_axis_1e18_per_ohm_m_s": {"best conducting": {"300 K": [0.18, 1.8, 18, 160], "600 K": [0.17, 1.7, 17, 160], "900 K": [0.17, 1.7, 17, 160]}, "second": {"300 K": [0.0094, 0.09, 0.57, 3.4], "600 K": [0.0041, 0.041, 0.4, null], "900 K": [0.0036, 0.036, 0.35, null]}, "third": {"300 K": [0.005, 0.049, 0.44, null], "600 K": [0.0041, 0.04, null, null], "900 K": [null, null, null, null]}}, "fermi_level_above_the_conduction_band_bottom_eV": {"300 K": [-0.09, -0.03, 0.05, 0.25], "600 K": [-0.24, -0.12, 0.01, 0.23], "900 K": [-0.42, -0.24, -0.05, 0.21]}, "conductivity_mass_in_electron_masses": {"300 K": [0.44, 0.44, 0.46, 0.51], "600 K": [0.47, 0.47, 0.48, 0.51], "900 K": [0.49, 0.49, 0.49, 0.51]}, "seebeck_mass_in_electron_masses": {"300 K": [1.4, 1.4, 1.5, 1.4], "600 K": [1.5, 1.5, 1.5, 1.6], "900 K": [1.5, 1.5, 1.5, 1.5]}, "highest_power_factor_over_relaxation_time_1e10_W_per_m_K2_s": {"300 K": 18, "600 K": null, "900 K": 83}, "doping_at_that_power_factor_per_cm3": {"300 K": 2e+20, "600 K": null, "900 K": 9e+20}, "seebeck_coefficient_at_that_power_factor_microvolt_per_K": {"300 K": -132, "600 K": null, "900 K": -130}, "gap_of_these_bands_eV": 2.04}, "ground_state": {"method": "r²SCAN+rVV10", "program": "dft", "energy_above_hull_meV_per_atom": 6, "magnetic_order": "none"}, "notes_on_the_results": {"notes": ["The bands are r²SCAN's, corrected by a fit to HSE06's own levels at 38 k-points. Near the edges the fit misses a point that is left out of it by about 6 meV, on average.", "The bands have a gap of 2.04 eV, against a gap of 1.44 eV in r²SCAN with spin–orbit coupling. HSE06 places f bands only roughly, so these results would be unreliable if the narrow f bands of Th lay near a band edge, which this calculation doesn't tell.", "Within 0.3 eV of their bottom, the conduction bands have minima at the zone-boundary point k = (0.5, 0, 0) (one valley). Here k is in the reciprocal axes of the conventional cell. Valleys with a barrier of under 15 meV between them count as one. Where two bands cross, the interpolation can make the crossing look like a valley.", "The sums count the calculated bands' states within 1.2 eV of the band edges, with BoltzTraP2's limit on the Fermi function's argument (fd._FD_XMAX) set to 60. For the second set, our script finds the mean squared velocity at each energy in bins of 0.005 meV, on up to eight randomly shifted k-meshes.", "BoltzTraP2 interpolated the bands from 1,421 k-points that symmetry leaves distinct, and misses further points near the edges by about 1 meV. The crystal's lattice planes lie up to 9.5 Å apart, so each k-point near a band edge was put on a line of 12 across the zone, at right angles to those planes. As a check, the sums were repeated with lines of half as many, and with a Fourier series that is smoother from one line to the next, each time with other random shifts. That changes the given tables of Seebeck coefficients and conductivities by 1% or less, with a coefficient's size taken as at least 86 μV/K and at most 500. Any that it changes by over 5%, or doesn't give, is null, as is an axis's coefficient wherever its conductivity is. So is any mass or power factor that rests on one, or itself changes by over 10%, or whose best doping isn't settled. The values along an axis are null wherever it conducts under 2% as well as the best, since the fit's errors of a few meV can exceed the bands' own dispersion along it.", "The values without an axis are for grains of all orientations side by side. In so low a symmetry the axes are the conductivity's principal ones, which are found anew at each doping and temperature. It can conduct under 5% as well along the second and along the third as it does at best, so the coefficient there is of little use."]}, "run_times": {"this_property": ["r²SCAN single point, 2 runs (8 atoms): 11 s (48 k-points) and 18 s (180 k-points) on 4 vCPUs (AMD EPYC).", "r²SCAN single point with band energies, 3 runs (8 atoms, 48 k-points): from 11 s (bands at 15 k-points) to 21 s (bands at 104 k-points) on 4 vCPUs (AMD EPYC), summing to 48 s.", "r²SCAN+SOC single point with band energies, 12 runs (8 atoms, 48 k-points): from 8 s (bands at 7 k-points) to 28 s (bands at 106 k-points) on 16 vCPUs (AMD EPYC), summing to 3.5 min.", "Gaussian-process model of a hybrid's correction to the bands, 3 runs: 2 to 3 s each on 4 vCPUs (AMD EPYC), summing to 7 s.", "HSE06+SOC single point with band energies, 2 runs (8 atoms, 18 k-points, light settings): 79 s (bands at 12 k-points) and 92 s (bands at 18 k-points) on 16 vCPUs (AMD EPYC).", "r²SCAN+SOC single point with band energies, 7 runs (8 atoms, 48 k-points): from 25 s (bands at 106 k-points) to 61 s (bands at 107 k-points) on 16 vCPUs (Intel Xeon), summing to 5.2 min.", "BoltzTraP2, band interpolation and Boltzmann transport, 3 runs (8 atoms, 11 bands): from 38 s to 84 s (both of those: 1,421 irreducible k-points) on 4 vCPUs (Intel Xeon), summing to 3.0 min.", "BoltzTraP2, band interpolation and search for valleys (8 atoms, 11 bands, 681 irreducible k-points): 22 s on 4 vCPUs (Intel Xeon).", "Together these used 3.4 vCPU-hours."]}}